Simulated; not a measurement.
{"formula": "U4PS3", "space_group": "R-3m", "property": "band gap", "method": {"name": "HSE06, without phonons or spin–orbit coupling", "program": "dft", "known_error": "In our tests HSE06 left no gap in two magnets that are measured to have one of about 1 eV or more."}, "notes": ["The calculation keeps the crystal's symmetry, so it could miss a gap that needs orbitals or charges to order, or atoms to pair.", "The remaining notes are on the crystal's structure and ground state.", "A partly filled 5f shell has several states in r²SCAN, and a calculation can end in one that is up to 0.1 eV per atom above the lowest, with another gap and another ranking of the magnetic orders. In our tests, r²SCAN's volumes for metals with moments on uranium ran from 4% too small to 7% too large. An order of the 5f electrons can distort a crystal far more here than it really does: in our tests it strained a cubic one by 3.5%.", "DFT can miss strong correlation in the 5f bands of uranium, so the real states at the Fermi level may be quite different.", "r²SCAN can give a metal moments that are too large, or that the real one lacks, and can choose the wrong order."], "caution": "The crystal's structure or ground state is in some doubt; see the notes after the results.", "structure": {"cell": {"a": 7.67, "c": 10.308}, "sites": [["U", "3a", 0, 0, 0], ["U", "9e", 0.5, 0, 0], ["P", "3b", 0, 0, 0.5], ["S", "9d", 0.5, 0, 0.5]], "relaxed_in": "r²SCAN", "starting_structure": "a calculated one from the Alexandria database"}, "values": {"band_gap_eV": 0.0}, "ground_state": {"method": "r²SCAN", "program": "dft", "energy_above_hull_meV_per_atom": 2, "band_gap_eV": 0.0, "band_gap_with_spin_orbit_eV": 0.0, "magnetic_order": "ferromagnetic", "kind_of_order_is_decided_in_this_method": false}, "notes_on_the_results": {"notes": ["Neither spin has a gap at the Fermi level in HSE06.", "The remaining notes are on the crystal's structure and ground state.", "The crystal's relaxation began in space group Pm-3m with 8 atoms in the primitive cell, and didn't keep that symmetry.", "The ground state's moments on uranium are the spins alone, without the orbital moments that spin–orbit coupling brings. The real moments on uranium, and their order, may be quite different, and in many such metals they vanish.", "The magnetic order is undecided, since an order that lay near or below parallel spins in rougher runs has no final run on this structure."]}, "run_times": {"this_property": ["HSE06 single point with band energies, 2 runs (8 atoms, 108 k-points, bands at 9 k-points, spin-polarised): 4.8 to 8.0 min each on 16 vCPUs.", "PBEsol+U single point, 3 runs (8 atoms, 3×3×3 k-mesh, spin-polarised): 10 to 17 s each on 4 vCPUs (Intel Xeon), summing to 38 s.", "PBEsol+U search for the lowest filling of the orbitals (8 atoms, 3×3×3 k-mesh, spin-polarised, light settings): 15 s on 4 vCPUs (Intel Xeon).", "HSE06 single point with band energies, with its SCF unconverged, 4 runs (8 atoms, 108 k-points, bands at 9 k-points, spin-polarised): 1.7 to 3.6 min each on 16 vCPUs (Intel Xeon), summing to 11 min.", "Together these used 6.4 vCPU-hours."]}}